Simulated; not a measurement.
{"formula": "MgZrZn3", "space_group": "Cmcm", "property": "electric field gradients and quadrupole couplings", "method": {"name": "r²SCAN", "program": "dft", "known_error": "In our tests on 74 crystals, 83 quadrupole couplings of various elements lay typically 10% from the measured ones, and within 25% four times in five, though small ones can be far off."}, "notes": ["The gradients are for atoms at rest. Vzz is the tensor's principal value of largest size. A coupling is the size of eQVzz/h, for the isotope's tabulated quadrupole moment Q (Stone, IAEA, INDC(NDS)-0833, 2021). A site's number counts its element's sites in the structure's order."], "caution": "Some of these results are doubtful; see the notes after them.", "structure": {"cell": {"a": 3.186, "b": 25.165, "c": 4.319}, "sites": [["Mg", "4c", 0, 0.2145, 0.25], ["Zr", "4c", 0, 0.9279, 0.25], ["Zn", "4c", 0, 0.3275, 0.25], ["Zn", "4c", 0, 0.5244, 0.25], ["Zn", "4c", 0, 0.6221, 0.25]], "relaxed_in": "r²SCAN", "starting_structure": "a calculated one from the Alexandria database"}, "values": {"sites": {"Mg": {"Vzz_1e21_V_per_m2": -0.42, "asymmetry": 0.34, "isotope": "25Mg", "quadrupole_coupling_size_MHz": 2.0, "highest_NQR_line_MHz": 0.587}, "Zr": {"Vzz_1e21_V_per_m2": -12.1, "asymmetry": 0.14, "isotope": "91Zr", "quadrupole_coupling_size_MHz": 51.7, "highest_NQR_line_MHz": 15.4}, "Zn1": {"Vzz_1e21_V_per_m2": 5.74, "asymmetry": 0.09, "Vzz_axis": "along a", "isotope": "67Zn", "quadrupole_coupling_size_MHz": 16.9, "highest_NQR_line_MHz": 5.08}, "Zn2": {"Vzz_1e21_V_per_m2": 3.91, "asymmetry": 0.35, "Vzz_axis": "along a", "isotope": "67Zn", "quadrupole_coupling_size_MHz": 11.5, "highest_NQR_line_MHz": 3.38}, "Zn3": {"Vzz_1e21_V_per_m2": 5.74, "asymmetry": 0.78, "Vzz_axis": "along a", "isotope": "67Zn", "quadrupole_coupling_size_MHz": 16.9, "highest_NQR_line_MHz": 4.65}}}, "ground_state": {"method": "r²SCAN", "program": "dft", "energy_above_hull_meV_per_atom": 44, "magnetic_order": "none"}, "notes_on_the_results": {"notes": ["At Mg and Zr, a coarser mesh of k-points may change the gradient by up to a quarter, or by 0.04 × 10²¹ V/m² where it is small."]}, "run_times": {"this_property": ["r²SCAN single point with electric field gradients, 2 runs (10 atoms): 18 s (1,280 k-points) and 30 s (2,700 k-points) on 16 vCPUs (AMD EPYC)."]}}